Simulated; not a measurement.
{"molecule": "Hf(NMe2)4", "what": "The cross section and rate for the ionisation of tetrakis(dimethylamido)hafnium (TDMAH) by electrons, with its polarisability, in the gas", "formula": "C8H24HfN4", "ligands": {"NMe2": "dimethylamido"}, "about": "Each species is calculated as one molecule in vacuum, in its lowest form found. Molecules are chosen to fill series, and some have never been made.", "series": ["The ions of M(NMe2)4, in the gas", "The ions of Hf(NMe2)3X, in the gas", "The ions of HfX4, in the gas", "The ions of HfH₄₋ₙ(NMe2)ₙ, in the gas", "The ions of HfMe₄₋ₙ(NMe2)ₙ, in the gas", "The ions of Hf(CF3)₄₋ₙ(NMe2)ₙ, in the gas", "The ions of Hf(vinyl)₄₋ₙ(NMe2)ₙ, in the gas", "The ions of Hf(SiH3)₄₋ₙ(NMe2)ₙ, in the gas", "The ions of HfF₄₋ₙ(NMe2)ₙ, in the gas", "The ions of HfCl₄₋ₙ(NMe2)ₙ, in the gas", "The ions of HfBr₄₋ₙ(NMe2)ₙ, in the gas", "The ions of HfI₄₋ₙ(NMe2)ₙ, in the gas", "The ions of Hf(NH2)₄₋ₙ(NMe2)ₙ, in the gas", "The ions of Hf(NHMe)₄₋ₙ(NMe2)ₙ, in the gas", "The ions of Hf(NMe2)ₙ, in the gas", "The ions of Hf(NMe2)₄₋ₙ(NEtMe)ₙ, in the gas", "The ions of Hf(NMe2)₄₋ₙ(OH)ₙ, in the gas", "The ions of Hf(NMe2)₄₋ₙ(OMe)ₙ, in the gas", "The ions of Hf(NMe2)₄₋ₙ(OEt)ₙ, in the gas", "The ions of Hf(NMe2)₄₋ₙ(OiPr)ₙ, in the gas", "The ions of Hf(NMe2)₄₋ₙ(SMe)ₙ, in the gas"], "method": {"structure": "The lowest form found of the neutral, a singlet, from starts that the learned potential OrbMol-v2 proposed. It was relaxed in ωB97X-D3(BJ), in PySCF.", "cross_section": "The binary-encounter-Bethe (BEB) model of Kim and Rudd (Phys. Rev. A 50, 3954), a formula with no fitted constant, on the binding and kinetic energies of Hartree–Fock orbitals from PySCF 2.15.1. Those are in def2-TZVP. The level with the largest share (100%) of the orbital that ωB97X-D3(BJ)'s ion lacks is moved to ωB97M-V's vertical ionisation energy, as is any that lies above that, and the others keep Hartree–Fock's energies, which are often too deep. The rates depend strongly on those levels, so they're rougher than the peak. It's the total over all the ions that a collision gives, but leaves out excitation followed by autoionisation. Orbitals of like energies are listed together. Atoms beyond Ne have that basis uncontracted, and SBKJC core potentials, after Huo and Kim (Chem. Phys. Lett. 319, 576). Ionisation from those cores is left out.", "on_G₀W₀'s_levels": "The same sum, on ωB97X-D3(BJ)'s orbitals in that basis, with their binding energies from PySCF's G₀W₀ (density-fitted, by analytic continuation), and with no level moved. Each estimates a band of the photoelectron spectrum, without spin–orbit coupling, though beyond about 20 eV a real band often breaks up into satellites. Levels that DFT puts deeper than 40 eV only keep DFT's energies, and are marked so. A level's make-up is Löwdin's, in the free atoms' orbitals.", "dipole_and_polarisability": "ωB97M-V without its VV10 term, in PySCF, with all electrons in x2c-TZVPPall and diffuse functions. The polarisability is the electronic part alone, from the dipole in small static fields."}, "checks_against_measurements": ["On 1 measured peak cross section of a transition metal's compound, BEB on Hartree–Fock's levels is off by 0.30 Å² (2.0%), but that is too few to judge. BEB on G₀W₀'s levels is off by 9.7%.", "The rates, and the cross sections away from the peak, aren't checked.", "On 23 measured first photoelectron bands of transition metals' compounds (mostly closed shells), G₀W₀ is off by a mean of 0.25 eV (2.6%) and at most 0.7 eV, which passes the limit of 5% that was set beforehand. Their deeper levels aren't checked.", "On 16 measured polarisabilities (of hydrides, halides, three metallocenes and OsO4), ωB97M-V is off by a mean of 0.31 Å³ (3.6%), which passes the limit of 6% that was set beforehand, as do its trends. It had no case like this one, so this counts as unchecked."], "vertical_ionisation_energy_eV": {"ωB97M-V": 7.58, "PBE0-D3(BJ)": 7.06, "r²SCAN-D4": 6.7, "B2GP-PLYP-D3(BJ)": 7.54}, "Hartree–Fock_orbitals_[binding_eV,kinetic_eV,electrons]": [[8.8, 40.6, 4, "moved to the ionisation energy"], [9.4, 38.6, 4], [12.2, 41.1, 8], [13.7, 33.6, 8], [14.4, 27.3, 8], [16.0, 33.6, 8], [16.6, 27.4, 12], [16.8, 26.6, 2], [17.3, 27.6, 2], [22.1, 39.6, 8], [25.6, 36.7, 8], [31.6, 47.0, 8], [44.0, 42.7, 6], [80.5, 33.1, 2], [305.9, 436.0, 16], [422.1, 601.9, 8]], "BEB_cross_section_Å²": {"8 eV": 0.178, "10 eV": 1.24, "12 eV": 2.61, "15 eV": 5.56, "20 eV": 12.9, "30 eV": 24.0, "50 eV": 33.5, "70 eV": 35.7, "100 eV": 34.9, "200 eV": 27.8, "500 eV": 16.3, "1000 eV": 9.91}, "its_peak": {"eV": 76, "Å²": 35.7}, "BEB_rate_coefficient_for_Maxwellian_electrons_m³_per_s": {"kT = 2 eV": {"value": 1.5e-15, "with_the_methods'_highest_and_lowest_ionisation_energies": [1.5e-15, 2.4e-15]}, "kT = 3 eV": {"value": 9.2e-15, "with_the_methods'_highest_and_lowest_ionisation_energies": [9.2e-15, 1.2e-14]}, "kT = 5 eV": {"value": 5.1e-14, "with_the_methods'_highest_and_lowest_ionisation_energies": [5.1e-14, 5.9e-14]}, "kT = 10 eV": {"value": 2.5e-13, "with_the_methods'_highest_and_lowest_ionisation_energies": [2.5e-13, 2.7e-13]}}, "on_G₀W₀'s_levels": {"G₀W₀_levels_[binding_eV,kinetic_eV,electrons,make-up]": [[7.8, 41.8, 4, "73% N 2p"], [8.2, 39.7, 2, "61% N 2p"], [8.4, 39.0, 2, "62% N 2p"], [10.9, 43.4, 6, "45% N 2p"], [11.2, 39.9, 2, "42% N 2p, 23% C 2p"], [12.8, 34.0, 8, "52% C 2p, 33% H 1s"], [13.6, 28.0, 8, "59% C 2p, 38% H 1s"], [14.8, 34.3, 8, "49% C 2p, 27% N 2p"], [15.2, 28.0, 12, "51% C 2p, 25% H 1s"], [15.4, 26.6, 2, "51% C 2p, 25% H 1s"], [15.8, 27.5, 2, "46% C 2p, 24% N 2p"], [19.6, 40.7, 8, "32% H 1s, 23% C 2p"], [22.6, 37.9, 8, "48% C 2s, 32% H 1s"], [26.8, 47.5, 8, "41% N 2s, 27% C 2s"], [39.1, 42.7, 6, "96% Hf 5p"], [71.9, 33.5, 2, "96% Hf 5s", "DFT's"], [279.9, 435.5, 16, "99% C 1s", "DFT's"], [391.1, 601.4, 8, "100% N 1s", "DFT's"]], "BEB_cross_section_Å²": {"8 eV": 0.0735, "10 eV": 1.5, "12 eV": 3.33, "15 eV": 7.26, "20 eV": 16.3, "30 eV": 28.9, "50 eV": 38.8, "70 eV": 40.8, "100 eV": 39.5, "200 eV": 31.1, "500 eV": 18.1, "1000 eV": 11.0}, "its_peak": {"eV": 72, "Å²": 40.8}, "BEB_rate_coefficient_for_Maxwellian_electrons_m³_per_s": {"kT = 2 eV": 1.9e-15, "kT = 3 eV": 1.2e-14, "kT = 5 eV": 6.3e-14, "kT = 10 eV": 3e-13}, "agreement": "Its first level, at 7.81 eV, is 3% above ωB97M-V's vertical ionisation energy without its spin–orbit shift. Its peak is 14% above that on Hartree–Fock's levels, and its rate at kT = 3 eV is 26% above theirs."}, "in_ωB97M-V": {"dipole_moment_D": 0.0, "mean_polarisability_Å³": 27.3}, "atoms_in_ωB97X-D3(BJ)_Å": "Hf 0.000 0.000 0.000; C -3.024 0.666 -0.733; N -1.664 0.381 -1.130; C -1.490 0.314 -2.567; H -3.375 1.641 -1.128; H -3.732 -0.106 -1.094; H -3.104 0.701 0.365; H -2.124 -0.470 -3.030; H -0.442 0.071 -2.821; H -1.733 1.274 -3.064; C 2.289 -1.968 -1.005; N 0.911 -1.714 -0.652; C 0.049 -2.862 -0.849; H 2.397 -2.259 -2.070; H 2.899 -1.066 -0.844; H 2.727 -2.786 -0.398; H -0.996 -2.613 -0.589; H 0.347 -3.723 -0.217; H 0.046 -3.209 -1.902; C 2.413 1.585 0.760; N 1.306 1.567 -0.175; C 1.285 2.712 -1.056; H 2.374 0.704 1.427; H 2.398 2.483 1.410; H 3.395 1.563 0.247; H 0.424 2.654 -1.741; H 1.202 3.665 -0.495; H 2.204 2.776 -1.673; C -0.964 0.971 2.653; N -0.552 -0.232 1.958; C -0.552 -1.406 2.801; H -0.926 1.844 1.975; H -2.002 0.899 3.035; H -0.308 1.202 3.516; H -0.227 -2.289 2.228; H 0.135 -1.296 3.664; H -1.559 -1.621 3.211", "run_times": ["ωB97X-D3(BJ) relaxations of a neutral species, with its vibrations, and its single points in four functionals and with spin–orbit coupling, and its ions at that structure, its Hartree–Fock orbitals and its dipole in small fields, in PySCF (37 atoms): 7,661 s on 16 vCPUs (AMD EPYC).", "ωB97X-D3(BJ) single points of a neutral and its cation, with the neutral's Hartree–Fock orbitals and G0W0 levels, in PySCF (37 atoms): 621 s on 32 vCPUs (Intel Xeon)."]}